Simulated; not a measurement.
{"formula": "AgZnPdF6", "space_group": "C2/c", "property": "magnetic ground state among collinear orders", "method": {"name": "r²SCAN", "program": "dft", "known_error": "On insulators without a U in our tests, it told rightly whether a magnet has a net moment or is an antiferromagnet in 124 of 135, missed measured ordered moments by 0.4 μB on average, and gave an order to 9 of 22 that really have none. Its competing phases and elements may have used one too. Put on one zero, their energies agreed within 0.13 meV per atom in nine of ten, but about one magnetic run in fifty ended in another state."}, "notes": ["The moments are spins alone, and a site's is that within a sphere whose radius is about 0.4 of its atom's shortest bond.", "A label such as F2 counts that element's sites, in the structure's order."], "caution": "Some of these results are doubtful; see the notes after them.", "values": {"magnetic_order": "antiferromagnetic", "kind_of_order_is_decided_in_this_method": false, "net_moment_μB_per_formula_unit": 0.0, "site_moments_μB": {"Pd": [0.64, -0.64], "F2": [0.11, -0.11]}, "list_of_orders": [{"order": "parallel spins (0.9 μB on Pd)", "energy_meV_per_magnetic_atom": 0}, {"order": "the ground state's order (spins opposed in 2/3 of the Pd–Pd pairs at 5.38 Å and 2/3 at 5.80 Å)", "energy_meV_per_magnetic_atom": 45}, {"order": "spins opposed in 2/3 of the Pd–Pd pairs at 5.38 Å and 1/3 at 5.80 Å (0.9 μB on Pd)", "energy_meV_per_magnetic_atom": 73}, {"order": "spins opposed in none of the Pd–Pd pairs at 5.38 Å and all at 5.80 Å (0.9 μB on Pd)", "energy_meV_per_magnetic_atom": 76}]}, "structure": {"cell": {"a": 5.498, "b": 9.176, "c": 10.044, "beta": 90.02}, "sites": [["Ag", "4a", 0, 0, 0], ["Zn", "4e", 0, 0.3248, 0.25], ["Pd", "4e", 0, 0.6627, 0.25], ["F", "8f", 0.1415, 0.4999, 0.6459], ["F", "8f", 0.1628, 0.1802, 0.1351], ["F", "8f", 0.1712, 0.1839, 0.646]], "relaxed_in": "r²SCAN", "starting_structure": "a calculated one from the Alexandria database"}, "ground_state": {"method": "r²SCAN", "program": "dft", "energy_above_hull_meV_per_atom": 53}, "notes_on_the_results": {"notes": ["By their coarse meshes of k-points, the list's energies can be several meV off.", "The crystal's relaxation began in space group P-31c with 18 atoms in the primitive cell, and didn't keep that symmetry.", "The magnetic order is undecided, since the states that were compared may fill their orbitals differently. The values are for the one that ends lowest. Spins are opposed in all of the Pd–Pd pairs at 5.35 Å and in none at 5.50 Å. The spins form alternating (100) layers, 2.7 Å apart.", "This is the lowest state found from 12 collinear starts. The list's distances and energies, per Pd, are from rougher runs with fewer k-points, on the structure relaxed from parallel spins. With the two compared states relaxed and with the full k-points, this state lies 94 meV per Pd below parallel spins. The list leaves out the state without moments, which lies at +363.", "This order ends lower than in the list, after a relaxation that strains the crystal by up to 2.4% and shifts atoms by up to 0.12 Å.", "The starting structure's symmetry leaves electrons in a partly filled degenerate level, which this order's lower symmetry splits. Parallel spins weren't found with it split alike, so the difference between the two isn't a coupling of spins alone.", "Without a U, the gap in r²SCAN of a compound with moments on an open d shell can be several times too narrow."]}}